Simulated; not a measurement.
{"material": "amorphous SiO₂/largely crystalline HfO₂ with an oxide layer of 75% Zr and 25% Y", "family": "dipole layers between amorphous silica and largely crystalline hafnia", "design": {"dopant": "Y", "codopant": "Zr", "share": 75}, "added_cations_1e14_per_cm2": {"Y": 1.81, "Zr": 5.44}, "method": "Learned potentials made this structure. NEP89 quenched the two films, and PET-MAD relaxed them, and then, with every mass set to 25 u, melted the middle of the stack at 5000 K, held it at 3200 K for 4.5 ps, cooled it to 1400 K in 9 ps and then to 100 K, and relaxed it. r²SCAN at 500 eV (PAW, Γ point, dipole correction) then relaxed it for up to 12 steps, towards 0.12 eV/Å. Atoms tagged 0 stayed where the potentials put them, and those tagged 2 moved as one body. The undoped stacks' and crystalline oxides' values were calculated beforehand in the DFT code, with the same PAW files. A threshold shift is the vacuum step of a blank, which is the same stack with a layer of HfO₂, less this stack's.", "check_against_measurements": "This method missed its check: for six elements, differences between mean shifts were 0.32 V off, where 0.25 was allowed and predicting no change gives 0.44. That supports a large change's direction, and not its size. The other quantities are unchecked. Measured with Y alone, in other stacks: −0.14 V for 0.1 nm of its oxide, and −0.22 V for 0.7 nm (Zheng et al., IEEE Transactions on Electron Devices, 2022). No measured shift was compared for Zr.", "limits": "There is no silicon channel, gate metal or fixed charge, and the layer was put at the interface by hand. The potentials have no explicit long-range electrostatics. PET-MAD's energies favour large dipoles more than r²SCAN's do, so it probably exaggerates differences between layers. The slab's free faces can set its gap. The melt's height is fixed by an assumed volume for each oxide, which the added thickness mostly repeats.", "note": "This is one small glass. Its step scatters from glass to glass by 0.6 to 1.2 V, depending on the layer, so only the mean of many is a prediction. A state's shares are as the DFT code divides it among the atoms, and another division would give other shares.", "zero_of_the_shifts": "The blank only adds HfO₂ to HfO₂, which should shift nothing, yet its vacuum step lies 0.26 ± 0.05 V from that of the stack with no layer, for an unknown cause. So the zero of these shifts is unsure by about that much, and those from the blank were mostly more negative than the measured ones. This layer's mean shift is negative from the blank and positive from the stack with no layer, so the calculation doesn't show which way it moves a threshold.", "threshold_shift_of_all_cells_V": {"mean": -0.12, "standard_error": 0.061, "cells": 127, "mean_from_the_stack_with_no_layer": 0.141}, "r2SCAN": {"vacuum_step_hafnia_less_silica_eV": -0.907, "slab_gap_eV": 4.162, "highest_filled_state_shares": {"O": 0.96, "Si": 0.03, "Hf": 0.0, "Zr": 0.0, "Y": 0.01}, "lowest_empty_state_shares": {"O": 0.38, "Si": 0.0, "Hf": 0.32, "Zr": 0.3, "Y": 0.0}, "threshold_shift_V": 0.453, "largest_force_left_eV_per_angstrom": 0.116, "dopants": {"Y": {"effective_coordination_number": 4.9, "oxygen_bond_angstrom": 2.235, "share_of_its_oxygens_on_Si": 0.8, "share_of_its_oxygens_on_Hf": 0.2}, "Zr": {"effective_coordination_number": 5.02, "oxygen_bond_angstrom": 2.056, "share_of_its_oxygens_on_Si": 0.5, "share_of_its_oxygens_on_Hf": 0.5}}, "Si_O_Si_bridges": 39, "oxygens_on_one_Si": 19, "O_O_bonds": 0}, "structure_from_the_learned_potentials": {"cell_angstrom": [10.5, 10.5, 30.0], "elements": "O O Si Si Si O O O Si O O Si O O Si O Si O Si Si O O O O O Si O Si O O O O Si O Si Si O O Si O O O O Si O O O O O O Si O O Si O O O O O O Si O Si O Si Si O O O Si Si O O O O O O O Hf O O Hf O Hf O Hf Hf O Hf O Hf Hf O O Hf O O O Hf O O O O O O Hf O O Hf O O Hf O O Hf O Hf O Hf O Hf Hf Hf O Hf O Hf O O O Hf O O O O O O O O O Hf O O Hf Zr Zr Zr O O Zr Y O O O O O O O O Y O O O Zr Zr O O", "tags": "11100011100110011011101000011110000000100010011110101111001111101011100022111121112122111221121122212221122111211111211112212211121212112211111211111111111111111111111", "positions_angstrom": [[5.98, 0.344, 11.328], [9.064, 0.648, 11.241], [9.923, 8.218, 15.444], [5.177, 0.056, 7.205], [10.236, 8.836, 7.591], [8.065, 0.122, 8.904], [6.716, 7.034, 15.02], [1.358, 8.799, 13.03], [4.395, 9.556, 15.159], [1.141, 4.42, 7.985], [4.697, 5.555, 6.025], [3.461, 1.6, 14.213], [9.428, 3.249, 11.182], [2.021, 5.082, 5.62], [1.091, 3.98, 6.419], [2.906, 6.595, 13.517], [5.757, 0.335, 12.943], [6.965, 6.523, 7.168], [9.007, 9.936, 10.063], [4.779, 4.094, 9.695], [1.189, 6.051, 9.958], [5.476, 10.496, 8.768], [8.112, 6.705, 9.611], [4.266, 1.364, 6.806], [8.49, 2.088, 7.176], [3.159, 6.142, 6.15], [2.283, 10.496, 5.835], [5.09, 0.921, 10.063], [1.732, 1.758, 16.368], [1.132, 0.171, 10.853], [1.558, 2.636, 10.394], [9.384, 10.019, 6.795], [2.674, 8.983, 6.348], [4.204, 9.258, 6.926], [2.622, 1.268, 6.819], [8.585, 3.684, 6.832], [8.774, 4.814, 8.012], [2.877, 6.382, 7.738], [2.088, 1.179, 9.999], [6.706, 0.15, 6.599], [2.934, 7.616, 5.467], [1.292, 8.655, 7.18], [2.997, 8.73, 15.155], [8.154, 0.487, 7.326], [1.854, 2.555, 6.24], [8.706, 8.708, 11.093], [3.202, 4.436, 9.407], [7.151, 0.359, 13.763], [5.014, 4.697, 11.149], [9.471, 7.399, 7.398], [7.144, 3.821, 13.897], [7.084, 4.106, 6.241], [8.233, 5.108, 13.928], [8.831, 2.083, 12.077], [5.234, 2.498, 9.709], [7.307, 6.929, 12.261], [10.009, 3.853, 5.986], [5.543, 4.683, 8.388], [2.12, 0.995, 13.535], [0.852, 7.289, 14.972], [8.538, 7.06, 11.142], [10.31, 6.089, 18.67], [2.171, 7.874, 14.059], [2.164, 1.002, 8.378], [7.72, 6.726, 13.809], [2.068, 5.464, 8.801], [9.68, 1.632, 13.441], [3.556, 0.738, 10.531], [4.742, 1.616, 13.194], [8.352, 6.4, 8.031], [6.032, 5.204, 6.915], [10.206, 9.215, 9.172], [9.336, 3.35, 22.889], [1.83, 10.21, 22.27], [7.613, 0.284, 19.331], [2.21, 6.867, 18.812], [9.124, 7.117, 16.415], [4.686, 3.713, 19.858], [3.273, 8.611, 22.718], [9.69, 1.95, 20.825], [2.397, 5.071, 20.611], [7.102, 7.013, 16.978], [9.915, 8.694, 24.533], [5.838, 3.76, 21.551], [1.861, 1.615, 24.195], [3.042, 1.574, 22.532], [6.311, 2.997, 17.08], [4.976, 5.82, 21.556], [8.554, 4.932, 19.095], [4.09, 3.392, 22.685], [8.648, 1.431, 22.684], [1.423, 10.021, 20.291], [2.688, 8.493, 20.773], [6.772, 4.766, 23.429], [5.897, 10.421, 21.584], [0.709, 4.748, 15.904], [9.727, 7.044, 22.648], [7.174, 7.757, 24.46], [5.898, 6.63, 23.508], [5.117, 1.44, 18.076], [9.841, 10.185, 22.393], [1.466, 3.566, 22.395], [1.942, 8.662, 24.348], [6.782, 1.971, 21.862], [2.197, 3.479, 18.62], [0.587, 6.937, 24.108], [1.684, 6.826, 22.41], [1.977, 1.706, 20.669], [3.704, 5.316, 18.759], [10.143, 5.106, 20.954], [1.854, 5.041, 24.418], [3.604, 2.024, 19.187], [7.516, 2.99, 15.273], [7.459, 2.999, 18.68], [8.995, 1.704, 18.927], [7.644, 8.959, 21.017], [8.681, 5.254, 22.65], [0.038, 8.45, 20.226], [0.822, 3.455, 20.373], [4.99, 9.536, 13.632], [0.996, 6.693, 20.412], [2.984, 5.187, 22.709], [0.473, 3.399, 24.089], [7.85, 6.992, 19.262], [8.344, 8.553, 23.055], [9.857, 1.434, 24.377], [6.091, 7.361, 20.455], [2.367, 0.201, 18.591], [4.449, 1.21, 20.812], [7.34, 10.347, 23.053], [2.353, 3.652, 16.397], [9.877, 5.224, 24.43], [5.279, 9.04, 16.412], [5.358, 8.402, 22.271], [7.564, 4.594, 20.826], [7.668, 8.903, 17.606], [3.903, 6.777, 23.77], [4.269, 0.034, 22.956], [9.601, 1.304, 16.932], [7.369, 6.842, 22.074], [8.729, 8.974, 19.379], [5.473, 9.241, 19.752], [2.857, 5.622, 16.887], [0.649, 10.284, 23.983], [6.034, 10.161, 17.968], [0.833, 0.2, 17.116], [8.412, 0.983, 15.191], [0.483, 8.644, 16.874], [10.008, 3.501, 18.797], [0.568, 4.311, 10.873], [3.866, 4.751, 12.925], [6.975, 1.009, 16.606], [9.819, 9.832, 15.018], [3.221, 3.167, 14.599], [9.722, 6.084, 11.704], [5.298, 6.553, 18.689], [7.465, 2.782, 12.667], [4.43, 3.754, 17.242], [3.991, 0.629, 15.428], [0.008, 5.494, 13.843], [9.135, 7.55, 14.024], [1.42, 4.442, 12.607], [7.354, 5.067, 17.355], [1.009, 6.532, 17.148], [0.615, 0.091, 12.715], [10.286, 0.001, 18.967], [5.703, 4.434, 14.002]]}, "structure_after_r2SCAN": {"cell_angstrom": [10.5, 10.5, 30.0], "elements": "O O Si Si Si O O O Si O O Si O O Si O Si O Si Si O O O O O Si O Si O O O O Si O Si Si O O Si O O O O Si O O O O O O Si O O Si O O O O O O Si O Si O Si Si O O O Si Si O O O O O O O Hf O O Hf O Hf O Hf Hf O Hf O Hf Hf O O Hf O O O Hf O O O O O O Hf O O Hf O O Hf O O Hf O Hf O Hf O Hf Hf Hf O Hf O Hf O O O Hf O O O O O O O O O Hf O O Hf Zr Zr Zr O O Zr Y O O O O O O O O Y O O O Zr Zr O O", "tags": "11100011100110011011101000011110000000100010011110101111001111101011100022111121112122111221121122212221122111211111211112212211121212112211111211111111111111111111111", "positions_angstrom": [[5.934, 0.317, 11.286], [9.013, 0.625, 11.24], [9.787, 8.217, 15.295], [5.177, 0.056, 7.205], [10.236, 8.836, 7.591], [8.065, 0.122, 8.904], [6.541, 7.044, 14.873], [1.261, 8.789, 12.897], [4.266, 9.481, 15.051], [1.141, 4.42, 7.985], [4.697, 5.555, 6.025], [3.34, 1.548, 14.131], [9.327, 3.211, 11.035], [2.021, 5.082, 5.62], [1.091, 3.98, 6.419], [2.787, 6.56, 13.372], [5.662, 0.283, 12.884], [6.965, 6.523, 7.168], [8.999, 9.925, 10.049], [4.777, 4.088, 9.687], [1.162, 6.045, 9.942], [5.476, 10.496, 8.768], [8.051, 6.736, 9.572], [4.266, 1.364, 6.806], [8.49, 2.088, 7.176], [3.159, 6.142, 6.15], [2.283, 10.496, 5.835], [5.044, 0.915, 10.044], [1.632, 1.745, 16.263], [1.049, 0.206, 10.812], [1.542, 2.659, 10.358], [9.384, 10.019, 6.795], [2.674, 8.983, 6.348], [4.204, 9.258, 6.926], [2.622, 1.268, 6.819], [8.585, 3.684, 6.832], [8.774, 4.814, 8.012], [2.877, 6.382, 7.738], [2.052, 1.186, 9.992], [6.706, 0.15, 6.599], [2.934, 7.616, 5.467], [1.292, 8.655, 7.18], [2.872, 8.652, 15.036], [8.154, 0.487, 7.326], [1.854, 2.555, 6.24], [8.697, 8.701, 11.077], [3.205, 4.46, 9.422], [7.056, 0.33, 13.691], [5.044, 4.678, 11.14], [9.471, 7.399, 7.398], [7.006, 3.821, 13.784], [7.084, 4.106, 6.241], [8.065, 5.122, 13.799], [8.73, 2.098, 11.996], [5.19, 2.487, 9.683], [7.182, 6.941, 12.136], [10.009, 3.853, 5.986], [5.543, 4.683, 8.388], [1.997, 0.969, 13.449], [0.706, 7.268, 14.814], [8.467, 7.065, 11.095], [10.163, 6.088, 18.507], [2.041, 7.83, 13.914], [2.164, 1.002, 8.378], [7.568, 6.742, 13.689], [2.068, 5.464, 8.801], [9.572, 1.711, 13.378], [3.514, 0.738, 10.527], [4.637, 1.552, 13.132], [8.352, 6.4, 8.031], [6.032, 5.204, 6.915], [10.206, 9.215, 9.172], [9.171, 3.364, 22.712], [1.666, 10.225, 22.093], [7.459, 0.298, 19.174], [2.059, 6.882, 18.636], [8.96, 7.135, 16.265], [4.512, 3.723, 19.694], [3.108, 8.625, 22.542], [9.533, 1.952, 20.645], [2.228, 5.085, 20.432], [6.926, 7.052, 16.83], [9.75, 8.708, 24.357], [5.673, 3.77, 21.376], [1.696, 1.63, 24.018], [2.877, 1.588, 22.355], [6.162, 3.031, 16.915], [4.808, 5.834, 21.386], [8.388, 4.945, 18.915], [3.925, 3.407, 22.508], [8.483, 1.445, 22.508], [1.256, 10.023, 20.129], [2.527, 8.505, 20.602], [6.607, 4.781, 23.253], [5.735, 10.437, 21.416], [0.554, 4.736, 15.78], [9.562, 7.058, 22.471], [7.009, 7.771, 24.283], [5.733, 6.645, 23.332], [4.975, 1.465, 17.917], [9.676, 10.2, 22.217], [1.301, 3.58, 22.219], [1.777, 8.676, 24.172], [6.616, 1.984, 21.685], [2.041, 3.488, 18.452], [0.423, 6.951, 23.932], [1.52, 6.84, 22.233], [1.824, 1.733, 20.5], [3.55, 5.327, 18.594], [9.976, 5.114, 20.788], [1.689, 5.055, 24.241], [3.449, 2.03, 19.017], [7.435, 2.998, 15.144], [7.299, 3.021, 18.516], [8.834, 1.715, 18.749], [7.482, 8.964, 20.841], [8.516, 5.268, 22.473], [-0.123, 8.453, 20.066], [0.659, 3.467, 20.199], [4.896, 9.472, 13.541], [0.834, 6.699, 20.232], [2.82, 5.201, 22.533], [0.308, 3.413, 23.913], [7.699, 7.009, 19.084], [8.179, 8.568, 22.878], [9.692, 1.448, 24.2], [5.935, 7.374, 20.284], [2.219, 0.182, 18.446], [4.292, 1.228, 20.642], [7.176, 10.361, 22.876], [2.207, 3.648, 16.257], [9.712, 5.239, 24.253], [5.151, 8.975, 16.307], [5.193, 8.416, 22.095], [7.39, 4.613, 20.641], [7.538, 8.936, 17.437], [3.738, 6.791, 23.593], [4.104, 0.049, 22.78], [9.496, 1.311, 16.774], [7.204, 6.86, 21.899], [8.576, 8.984, 19.215], [5.335, 9.254, 19.57], [2.71, 5.624, 16.715], [0.484, 10.298, 23.806], [5.896, 10.192, 17.808], [0.712, 0.181, 16.969], [8.315, 1.013, 15.079], [0.341, 8.63, 16.72], [9.844, 3.504, 18.627], [0.468, 4.295, 10.792], [3.745, 4.708, 12.817], [6.855, 1.048, 16.476], [9.74, 9.838, 14.85], [3.108, 3.12, 14.487], [9.624, 6.058, 11.635], [5.149, 6.554, 18.526], [7.349, 2.798, 12.546], [4.274, 3.77, 17.092], [3.85, 0.547, 15.333], [-0.157, 5.448, 13.757], [8.977, 7.568, 13.893], [1.257, 4.396, 12.554], [7.196, 5.096, 17.184], [0.868, 6.527, 16.989], [0.47, 0.073, 12.658], [10.136, 0.011, 18.799], [5.547, 4.378, 13.965]]}, "run_times": ["melt and quench of 2 cells with the learned potential PET-MAD, 64 runs (167 atoms): 2,131 to 6,857 s each on 4 vCPUs (AMD EPYC, Intel Xeon).", "r²SCAN relaxation, 127 runs (167 atoms): 118 to 1,053 s each on 16 vCPUs (AMD EPYC, Intel Xeon).", "HSE06 single point, 4 runs (167 atoms): 379 to 1,100 s each on 16 vCPUs (AMD EPYC)."]}